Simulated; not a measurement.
{"formula": "Rb3HgNp2O9", "space_group": "P-3m1", "property": "band gap", "method": {"name": "HSE06, without phonons or spin–orbit coupling", "program": "dft", "known_error": "We have no test on such magnets, and in our tests on four magnetic dioxides of actinides HSE06 missed the measured gap by 0.3 eV on average."}, "notes": ["HSE06 with spin–orbit coupling isn't set up here for magnets.", "Spin–orbit coupling, which is left out, splits a partly filled f shell, and may change this gap markedly.", "The remaining notes are on the crystal's structure and ground state.", "A partly filled 5f shell has several states in r²SCAN, and a calculation can end in one that is up to 0.1 eV per atom above the lowest, with another gap and another ranking of the magnetic orders.", "The ground state's moments on neptunium are the spins alone, without the orbital moments that spin–orbit coupling brings. The real moments on neptunium, and their order, may be quite different, or they may vanish.", "r²SCAN puts the filled 5f levels of neptunium too high and the empty ones too low, so the real gap may be much wider than r²SCAN's, as it was by 1.5 to 2 eV in our tests of three dioxides.", "The ground state's two gaps alone don't show whether spin–orbit coupling has inverted the bands.", "r²SCAN can choose the wrong magnetic order, or give one to a crystal that really has none."], "caution": "The crystal's structure or ground state is in some doubt; see the notes after the results.", "values": {"band_gap_eV": 2.47, "gap_type": "direct", "valence_top_at": "A", "conduction_bottom_at": "A", "least_direct_gap_eV": 2.47, "band_gap_with_spin_orbit_eV": null}, "structure": {"cell": {"a": 6.096, "c": 7.52}, "sites": [["Rb", "1a", 0, 0, 0], ["Rb", "2d", "1/3", "2/3", 0.3465], ["Hg", "1b", 0, 0, 0.5], ["Np", "2d", "1/3", "2/3", 0.8373], ["O", "3e", 0.5, 0, 0], ["O", "6i", 0.1803, 0.8197, 0.6884]], "relaxed_in": "r²SCAN", "starting_structure": "a calculated one from the Alexandria database"}, "ground_state": {"method": "r²SCAN", "program": "dft", "energy_above_hull_meV_per_atom": 67, "band_gap_eV": 0.64, "band_gap_with_spin_orbit_eV": 0.4, "magnetic_order": "ferromagnetic", "kind_of_order_is_decided_in_this_method": false}, "notes_on_the_results": {"notes": ["Both edges belong to the minority spin.", "The remaining notes are on the crystal's structure and ground state.", "The magnetic order is undecided, since the orders that were compared may have ended in different structures or states.", "In its magnetic order, a distortion shifts atoms by up to 0.05 Å, which is averaged out in the structure that is given."]}, "run_times": {"this_property": ["HSE06 single point with band energies, 2 runs (15 atoms, 36 k-points, bands at 4 k-points, spin-polarised): 2.5 to 3.6 min each on 16 vCPUs (Intel Xeon).", "PBEsol+U single point, 2 runs (15 atoms, 18 k-points, spin-polarised): 20 to 22 s each on 4 vCPUs (Intel Xeon).", "PBEsol+U search for the lowest filling of the orbitals (15 atoms, 18 k-points, spin-polarised, light settings): 18 s on 4 vCPUs (Intel Xeon).", "Together these used 1.7 vCPU-hours."]}}